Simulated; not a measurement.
{"formula": "Eu2FeVO6", "space_group": "P2_1/c", "property": "band gap", "method": {"name": "HSE06, without phonons or spin–orbit coupling", "program": "dft", "known_error": "In our tests HSE06 and r²SCAN disagreed on which magnets are half-metals, as on Co₂MnSi and Co₂FeSi, and we have no test of one spin's gap against measurement."}, "notes": ["HSE06 exaggerates a metal's splitting of the spins, and can make a half-metal of one that really has no such gap, or no moments.", "The calculation keeps the crystal's symmetry, so it could miss a gap that needs orbitals or charges to order, or atoms to pair.", "The remaining notes are on the crystal's structure and ground state.", "r²SCAN can make the volume of a compound of divalent Eu 5% too small. It also binds trivalent Eu too weakly, by about 0.6 eV for each Eu atom beyond its usual error, in our test against measurement.", "r²SCAN+U can choose the wrong magnetic order, or give one to a crystal that really has none."], "caution": "The crystal's structure or ground state is in some doubt; see the notes after the results.", "values": {"band_gap_eV": 0.0, "gap_of_one_spin_eV": 4.18, "sizes_of_the_largest_moments_within_atomic_spheres_μB": {"Eu": 6.25, "Fe": 3.98, "V": 0.83, "O": 0.12}}, "structure": {"cell": {"a": 5.459, "b": 5.535, "c": 9.41, "beta": 125.67}, "sites": [["Eu", "4e", 0.2579, 0.0387, 0.7497], ["Fe", "2a", 0, 0, 0], ["V", "2d", 0.5, 0, 0.5], ["O", "4e", 0.1882, 0.0162, 0.2596], ["O", "4e", 0.2515, 0.7066, 0.0383], ["O", "4e", 0.3316, 0.2133, 0.0379]], "relaxed_in": "r²SCAN+U (U = 2.5 eV on Fe and 1 eV on V)", "starting_structure": "a guess, made by putting other elements into another crystal's structure, and relaxing or resizing it with learned potentials"}, "ground_state": {"method": "r²SCAN+U", "program": "dft", "energy_above_hull_meV_per_atom": 0, "band_gap_eV": 0.0, "magnetic_order": "ferrimagnetic"}, "notes_on_the_results": {"notes": ["It is a half-metal in HSE06: the minority spin has a gap of 4.18 eV, with the Fermi level about 2.3 eV above the gap's lower edge.", "In r²SCAN+U it is a half-metal too.", "The remaining notes are on the crystal's structure and ground state.", "The lowest calculated mixture of competing phases rests on the fitted energy of Fe, with which that metal's compounds are usually off by 0.1 eV for each of its atoms, and seldom by over 0.3. Alloys and other metal-rich compounds of Fe are left out in r²SCAN+U, and one of them might lower the mixture.", "Its Eu has a moment of about 6 μB, which marks it as trivalent, or nearly so. The real trivalent ion has no moment in its ground state, since its orbital moment, which is left out here, cancels its spin. r²SCAN+U also puts its one empty majority-spin 4f level at or just above the Fermi level, which closes any real gap or makes it far too narrow.", "r²SCAN puts europium's filled 4f states too high, which often closes a gap, and then makes its magnetic order unreliable. In that functional the crystal's electrons nearly fill whole bands, so the real one may well be a semiconductor."]}, "run_times": {"this_property": ["HSE06 single point with band energies, 2 runs (20 atoms, 64 k-points, bands at 6 k-points, spin-polarised): 5.0 to 10 min each on 16 vCPUs (Intel Xeon).", "PBEsol+U single point, 2 runs (20 atoms, 12 k-points, spin-polarised): 11 to 17 s each on 4 vCPUs (AMD EPYC).", "PBEsol+U search for the lowest filling of the orbitals (20 atoms, 12 k-points, spin-polarised, light settings): 4.2 min on 4 vCPUs (AMD EPYC).", "Together these used 4.3 vCPU-hours."]}}